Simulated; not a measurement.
{"formula": "La2O2S", "space_group": "P-3m1", "property": "the gap in a hybrid that is tuned to an exact condition in this crystal", "method": {"name": "an optimally tuned hybrid, starting from the crystal as relaxed in r²SCAN", "program": "Our DFT code; Quantum ESPRESSO 7.5 and the patched development version 8.0dev_s227 for the tuning; Wannier90 4.0.3", "run_in": "an optimally tuned hybrid with spin–orbit coupling", "in_general": "It is a PBE-based variant of Wing et al.'s hybrid (arXiv:2012.03278). Exact exchange has a share 1/ε∞ at long range. At short range it is tuned until removing an electron from a valence Wannier function costs its level's depth. Elements beyond Ni bring spin–orbit coupling. On 16 simple solids' measured cells, ours missed measured gaps by 0.13 eV on average, 0.4 at worst, allowing for omitted zero-point motion. Quantum ESPRESSO gives the energies, Wannier90 the function, pydefect the images' term and our DFT code the bands. Our own scripts find the share and the function's level and spread, and take spin–orbit coupling and off-mesh edges from a simpler hybrid.", "caveats": ["With r²SCAN's permittivity in place of a hybrid's, this version's gaps lay 0.1 eV under the published method's on average in 16 solids, and 0.3 eV under at most."]}, "notes": ["The crystal as relaxed in r²SCAN was calculated, with no atom moved, in a hybrid based on PBE whose share of exact exchange changes smoothly with the distance between electrons, from one value to another, and is half-way at 1.3 Å. That distance, set by a range parameter of 0.2 per bohr, is held fixed. Quantum ESPRESSO and Wannier90 tuned the share, and our DFT code gave the bands.", "None of the solids behind this hybrid's stated error has an element beyond Ba, so its error here may be larger."], "values": {"band_gap_by_the_optimally_tuned_hybrid_in_eV": 4.76, "excess_of_the_least_direct_gap_over_the_band_gap_by_the_optimally_tuned_hybrid_in_eV": 0.34, "tuned_share_of_exact_exchange_at_short_range_in_%": 31.4, "spread_of_the_Wannier_function_that_it's_tuned_on_in_Å²": 2.4}, "structure": {"cell": {"a": 4.059, "c": 6.963}, "sites": [["La", "2d", "1/3", "2/3", 0.2807], ["O", "2d", "1/3", "2/3", 0.6277], ["S", "1a", 0, 0, 0]], "relaxed_in": "r²SCAN", "starting_structure": "a measured one from the Crystallography Open Database"}, "notes_on_the_results": {"notes": ["At long range the share is 20.5%, the inverse of the electronic permittivity, which by perturbation theory in r²SCAN is 4.87, the mean of the principal values 4.84, 4.84 and 4.91.", "The share at short range was tuned on a Wannier function of the topmost isolated valence bands (9 per formula unit). Of the functions nearest to S, which make up 82% of the levels near the valence top, it had the highest mean level in a first trial. Its centre is at S, and its spread is 2.40 Å².", "In exact theory, taking an electron out of the highest filled level costs just that level's depth. A solid's bands are too spread out to show whether a hybrid obeys this, so it is asked of the function. In a cell of 20 atoms, with 0.58 eV added for the hole's periodic images, taking the electron out cost 0.07 eV more than the depth at a share of 28%, and 0.01 eV less than the depth at a share of 32%. A straight line through those gives the tuned share, 31.4%. An error of a tenth in the images' term would move that by 2.8 points.", "Band gap in the tuned hybrid, with spin–orbit coupling: 4.76 eV, indirect, from A to K. The least direct gap is 5.10 eV, at Γ. Without the coupling the band gap is 4.81 eV."]}, "run_times": {"this_calculation": ["Our DFT code, r²SCAN DFPT permittivity and Born charges with their ground state (5 atoms, 144 k-points, 144-point k-mesh for the density and further k-points of its own for the field's response): 10 s on 4 vCPUs (AMD EPYC).", "pydefect, image-charge correction: 1 s on 4 vCPUs (AMD EPYC).", "Our DFT code, PBE-based global hybrid single point with band energies (5 atoms, 75 k-points, bands at 5 k-points): 17 s on 16 vCPUs (AMD EPYC).", "Our DFT code, range-separated hybrid single point (5 atoms, 75 k-points): 34 s on 16 vCPUs (Intel Xeon).", "Our DFT code, r²SCAN+SOC single point with band energies (5 atoms, 75 k-points, with a search for the band edges over many further k-points): 7 s on 16 vCPUs (Intel Xeon).", "Our DFT code, PBE-based global hybrid+SOC single point with band energies (5 atoms, 75 k-points, bands at 2 k-points): 69 s on 16 vCPUs (AMD EPYC)."]}}